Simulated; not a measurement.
{"material": "A free film of tetragonal (P4₂/nmc) ZrO2 with (100) faces, 8 layers of cations thick, at its crystal's own lattice, with 3 × (HCl taken up) on each face of the cell", "series": ["A free film of tetragonal (P4₂/nmc) ZrO2 with (100) faces, 8 layers of cations thick, at its crystal's own lattice, with both faces ended alike. What changes is the ending.", "A free film of a compound in the phase tetragonal (P4₂/nmc) with (100) faces, 8 layers of cations thick, at its crystal's own lattice, with 3 × (HCl taken up) on each face of the cell. What changes is the compound.", "A free film of ZrO2 with faces that come from the fluorite cube's {110}, 8 layers of cations thick, at its crystal's own lattice, with 3 × (HCl taken up) on each face of the cell. What changes is the phase and its face.", "A free film of tetragonal (P4₂/nmc) ZrO2 with (100) faces, 8 layers of cations thick, at its crystal's own lattice, with n × (HCl taken up) on each face of the cell. What changes is the number n."], "method": "Plane-wave PAW DFT in VASP 6.6.1, with static nuclei and a 600 eV cutoff, on a neutral periodic film of Zr16O32Cl6H6 with 14 Å of vacuum and a dipole correction. It was cut from the crystal's r²SCAN+rVV10 structure (indexed on a cell of 3.595, 3.595 and 5.204 Å at 90.0°, 90.0° and 90.0°), with a face of 5.204 × 7.189 Å at 90.0°. Energies are on a 2×1 k-mesh that is shifted off Γ. Levels are on a 2×2 one with Γ, which can miss a band's edge, and so are HSE06's energies, as differences from r²SCAN+rVV10's. One-shot HSE06 is HSE06's energy and levels on r²SCAN+rVV10's orbitals, without self-consistency. There is no vibrational energy, substrate or electrode. The learned potential PET-MAD, with an electrostatic term of ours, relaxed 752 arrangements of a face on 1 cut of the crystal, with the inside held, and then 48 whole films. With its steps, r²SCAN+rVV10 relaxed 3 structures, and this is the lowest that keeps the phase. The others ended +0.08 and +0.15 eV from it. No larger cell was searched, and no other phase unless the film fell into it. Every atom was free, with no symmetry. The other functionals' values are single points on that structure and on its crystal's. By our own marks, a film keeps its phase if at most a twentieth of its middle layers' bonds break, as few are new, and as vectors they lie within 0.3 Å of the crystal's on average, and keep 40% of the differences between their lengths. A bond that moves by over 1.2 Å counts as broken.", "known_errors": ["We have no measured energy for this sort of ending.", "The crystals' ionisation energies in HSE06, one-shot or self-consistent, against 9 from photoemission on oxides and GaN: 7% off on average (our mark is 10%), and 3 are too large in size; the changes between them are 71% off (mark 50%), and 24 of 27 go the right way. This missed our marks.", "A search with twice the effort, from another seed, found a lower form, by over 0.02 J/m², in 3 of 34 films with an ending or moved ions that keep their phase. The largest gain was 0.09 J/m², or 8% of their mean surface energy.", "The records give the forms so found, but a film with no such start may have missed as much.", "With hydrogen on the faces, the levels depend on which of several nearly tied arrangements is lowest. In 33 of our first 94 watered films with several forms, those within 0.1 eV of each other differed by over 0.5 eV in the vacuum's step, and by up to 1.9 eV, or 30% of an ionisation energy.", "In PBEsol, Quantum ESPRESSO's energies for each area differ from VASP's by 1.1% on average, in 82 of our bare films.", "On average over the 319 of our bare ZrO2 films that had both, one-shot HSE06 differs from self-consistent HSE06 by 0.2% in the energy for each area, +0.05 eV (+0.6%) in the ionisation energy and +0.12 eV (+2.4%) in the gap."], "doubts": ["Some of these results are doubtful; see the notes after them."], "thickness_at_the_crystal's_density_nm": 1.44, "r²SCAN+rVV10_phase": "Of the 96 bonds that its middle has as cut, it has broken 2, and it has made 0 new. As vectors they lie 0.16 Å from the crystal's, and have 90% of the differences between their lengths. The coordination there is 6.7. So it keeps its phase.", "energies": {"about": "The film's energy over that of its crystal and the gases, for the area of its two faces, so it's their mean. The cell takes up 6 HCl, as free molecules at 0 K.", "surface_energy_J_per_m2": {"r²SCAN+rVV10": -0.328, "r²SCAN": -0.32, "PBEsol": -0.438, "LDA": -0.668, "one-shot HSE06": -0.262}, "the_compound's_usual_phase": "monoclinic (P2₁/c)", "the_film's_energy_over_that_phase's_crystal_and_the_gases_meV_per_cation": {"r²SCAN+rVV10": -34.8, "r²SCAN": -13.7, "PBEsol": -49.1, "LDA": -140.3, "one-shot HSE06": 20.2}, "its_own_crystal's_part_of_that_meV_per_cation": {"r²SCAN+rVV10": 60.9, "r²SCAN": 79.8, "PBEsol": 78.7, "LDA": 54.7, "one-shot HSE06": 96.6}, "coverage": "8.02 × (HCl taken up) per nm²", "energy_of_the_change_from_the_bare_film_eV": {"for": "each (HCl taken up)", "r²SCAN+rVV10": -1.487, "r²SCAN": -1.27, "PBEsol": -1.27, "LDA": -1.657, "one-shot HSE06": -1.11, "methods_agree_on_the_sign": "yes"}}, "r²SCAN+rVV10_stress": {"about": "The film's stress beyond its crystal's, as the mean of its two faces. It's positive where a face would shrink, and x is along the cell's first axis.", "surface_stress_N_per_m": {"xx": -1.88, "yy": 0.81, "xy": 0.05}}, "levels_eV": {"the_top's_vacuum_over_the_bottom's": {"r²SCAN+rVV10": 0.0, "r²SCAN": 0.0, "PBEsol": 0.0, "LDA": 0.0}, "about_the_edges": "Against the vacuum beside each face. The film's own edges are its last filled and first empty levels, wherever in the film they lie. The crystal's edges are those of the bulk, placed by the mean potential at the middle layers' cations, so they leave out surface states and confinement.", "the_film's_own_edges": {"r²SCAN+rVV10": {"top": {"ionisation_energy": 7.88, "electron_affinity": 3.85}, "bottom": {"ionisation_energy": 7.88, "electron_affinity": 3.85}, "gap": 4.03}, "one-shot HSE06": {"top": {"ionisation_energy": 8.52, "electron_affinity": 3.36}, "bottom": {"ionisation_energy": 8.52, "electron_affinity": 3.36}, "gap": 5.16}}, "the_crystal's_edges": {"r²SCAN+rVV10": {"top": {"ionisation_energy": 8.56, "electron_affinity": 3.98}, "bottom": {"ionisation_energy": 8.56, "electron_affinity": 3.97}, "gap": 4.58}, "one-shot HSE06": {"top": {"ionisation_energy": 9.28, "electron_affinity": 3.49}, "bottom": {"ionisation_energy": 9.27, "electron_affinity": 3.49}, "gap": 5.79}}}, "r²SCAN+rVV10_structure": {"about": "Coordinations are Hoppe's effective ones, with their weighted bond lengths. An anion's charge is Bader's, with its hydrogens'. A face's anions are those down to 1.2 Å under its outer layer of cations.", "space_group_within_0.05_A": "P-1", "its_cut_leaves_two_like_faces": true, "the_crystal": {"coordination": 6.7, "bond_A": 2.156, "bader_charge_e": 2.69, "anions": ["8 O on 4 cations at 2.23 Å, -1.34 e"]}, "layers_of_cations_from_the_top": {"coordination": [6.4, 7.0, 6.8, 6.7, 6.7, 6.7, 7.0, 6.4], "bond_A": [2.211, 2.184, 2.165, 2.16, 2.16, 2.165, 2.185, 2.211], "bader_charge_e": [2.6, 2.67, 2.69, 2.69, 2.69, 2.69, 2.67, 2.6]}, "spacings_between_them_A": [1.598, 1.918, 1.755, 1.83, 1.755, 1.919, 1.597], "their_changes_from_the_crystal's_percent": [-11.1, 6.7, -2.3, 1.8, -2.3, 6.7, -11.1], "each_face's_anions_and_any_foreign_ones_inside": {"top": ["2 Cl on 1 cation at 2.48 Å, -0.66 e", "1 Cl on 3 cations at 2.79 Å, -0.71 e", "3 O on 3 cations at 2.10 Å, -1.31 e", "1 OH3 on 0 cations, +0.74 e"], "bottom": ["2 Cl on 1 cation at 2.48 Å, -0.66 e", "1 Cl on 3 cations at 2.80 Å, -0.71 e", "3 O on 3 cations at 2.10 Å, -1.31 e", "1 OH3 on 0 cations, +0.74 e"]}, "cell_A": [[5.204, 0.0, 0.0], [0.0, 7.189, 0.0], [0.0, 0.0, 31.5]], "fractional_positions": {"O": "0.5746 0.4994 0.7772; 0.7988 0.4998 0.7036; 0.2878 0.4986 0.6999; 0.1973 0.9999 0.6867; 0.8091 0.2377 0.6451; 0.8099 0.7607 0.6448; 0.3184 0.7315 0.6405; 0.3163 0.2674 0.6399; 0.2084 0.9979 0.5891; 0.6981 0.4988 0.5881; 0.7078 0.0006 0.5843; 0.1847 0.5010 0.5783; 0.3000 0.2422 0.5298; 0.7999 0.7446 0.5286; 0.7968 0.2549 0.5285; 0.2986 0.7563 0.5275; 0.2024 0.4931 0.4725; 0.7040 0.9943 0.4715; 0.7011 0.5045 0.4714; 0.2009 0.0071 0.4702; 0.3165 0.7483 0.4217; 0.7933 0.2485 0.4157; 0.8030 0.7505 0.4119; 0.2927 0.2514 0.4109; 0.1848 0.9817 0.3602; 0.1825 0.5177 0.3595; 0.6911 0.4886 0.3552; 0.6920 0.0115 0.3549; 0.3038 0.2492 0.3133; 0.2131 0.7506 0.3001; 0.7021 0.7494 0.2964; 0.9269 0.7497 0.2228", "H": "0.4513 0.3909 0.7772; 0.4511 0.6079 0.7772; 0.6678 0.4995 0.7485; 0.8336 0.7496 0.2515; 0.0505 0.6412 0.2228; 0.0502 0.8583 0.2228", "Cl": "0.1356 0.2393 0.7743; 0.1372 0.7594 0.7741; 0.6905 0.9978 0.7213; 0.8105 0.2521 0.2788; 0.3638 0.4896 0.2259; 0.3657 0.0101 0.2258", "Zr": "0.0644 0.2629 0.6965; 0.0651 0.7358 0.6963; 0.5607 0.4994 0.6507; 0.4977 0.9991 0.6407; 0.0055 0.2510 0.5851; 0.0012 0.7482 0.5845; 0.4981 0.5005 0.5304; 0.5043 0.9981 0.5278; 0.9967 0.2514 0.4723; 0.0028 0.7489 0.4697; 0.4997 0.5010 0.4155; 0.4956 0.9983 0.4150; 0.0034 0.2500 0.3593; 0.9403 0.7498 0.3493; 0.4358 0.5133 0.3037; 0.4366 0.9862 0.3035"}}, "notes_on_the_results": {"doubts": ["Some of its molecules are on no cation, and can turn at little cost, so its levels and the vacuum's step are those of just one of many nearly tied arrangements.", "The bare film leaves this phase, so the energy of the change from it includes that, and is only rough. "]}, "run_times": ["a crystal's r²SCAN+rVV10 relaxation in VASP, with steps from PET-MAD, 10 runs (12 to 24 atoms): 274 to 1,537 s each on 16 vCPUs (AMD EPYC, Intel Xeon).", "a search of the faces with the learned potential PET-MAD, 5 runs (48 to 60 atoms): 190 to 484 s each on 16 vCPUs (AMD EPYC, Intel Xeon).", "a film's r²SCAN+rVV10 relaxation in VASP, with steps from PET-MAD, 12 runs (48 to 60 atoms): 285 to 2,186 s each on 16 vCPUs (AMD EPYC, Intel Xeon).", "relaxations with the learned potential PET-MAD, 3 runs (48 to 60 atoms): 42 to 116 s each on 8 vCPUs (AMD EPYC, Intel Xeon).", "a film's single points in VASP, in r²SCAN+rVV10, r²SCAN, PBEsol and the LDA, with Bader's charges by critic2, 2 runs (48 to 60 atoms): 654 to 1,194 s each on 16 vCPUs (AMD EPYC).", "a film's one-shot HSE06 single point in VASP, after one in r²SCAN+rVV10, 2 runs (48 to 60 atoms): 587 to 1,047 s each on 16 vCPUs (Intel Xeon).", "a crystal's single points in VASP, in r²SCAN+rVV10, r²SCAN, PBEsol and the LDA, with Bader's charges by critic2 (12 atoms): 193 s on 8 vCPUs (AMD EPYC).", "a crystal's one-shot HSE06 single point in VASP, after one in r²SCAN+rVV10, 3 runs (12 atoms): 183 to 250 s each on 8 vCPUs (AMD EPYC).", "a crystal's single points in VASP, in r²SCAN+rVV10, r²SCAN, PBEsol and the LDA, with Bader's charges by critic2, 2 runs (12 atoms): 155 to 179 s each on 16 vCPUs (AMD EPYC).", "a film's HSE06 single point in VASP, after one in r²SCAN+rVV10 (48 atoms): 3,158 s on 32 vCPUs (AMD EPYC).", "a crystal's HSE06 single point in VASP, after one in r²SCAN+rVV10 (12 atoms): 925 s on 32 vCPUs (AMD EPYC).", "a crystal's r²SCAN+rVV10 relaxation in VASP, with steps from PET-MAD, 2 runs (12 atoms): 330 to 446 s each on 8 vCPUs (Intel Xeon).", "a molecule's r²SCAN+rVV10 relaxation in VASP, and its single points in the other functionals (2 atoms): 239 s on 16 vCPUs (AMD EPYC)."]}